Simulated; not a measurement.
{"fragment": "RuF3", "formula": "RuF3", "covered_by": "I*, 5 in the cell, or 4.7 a nm²", "face": "RuAl(100)", "about": "Part of a network of reactions for the thermal atomic layer deposition of RuAl on itself. The slab was cut from the crystal at rev-vdW-DF2's lattice (a = 2.993 Å), and is 8.8 Å thick, with its lowest 57% of atoms held and Al outermost. In rev-vdW-DF2 it had the lowest surface energy of 8 endings of 5 low-index faces that aren't polar, each in its smallest cell, at chemical potentials midway between those of the film's equilibria with its two neighbouring solids. In rev-vdW-DF2's tests of this slab with Cl, CO and an adatom, a finer k-mesh than the energies' moved an energy of adsorption by up to 0.02 eV (0.9%), a wider cell (where the site was the same) by 0.02 eV (0.9%), and more held layers by 0.02 eV (1.2%), where the percentages are of those energies' mean size.", "method": "Plane-wave PAW DFT in our DFT code. rev-vdW-DF2 made the structures and vibrations, from starts that learned potentials proposed, and r²SCAN+rVV10, optB88-vdW and RPBE are single points on those structures. optB88-vdW is close kin to rev-vdW-DF2, so their agreement shows little. RPBE has no dispersion, so it binds large fragments too weakly, to the slab and to each other. A star marks what is adsorbed. Energies are electronic, with no zero-point energy unless they say so. PET-MAD ran with D3 dispersion. The slab is Al48Ru36, with its lowest 48 atoms held, in a cell of 1.07 nm² by 25 Å, with a dipole correction. Its k-mesh is 2×2 shifted for structures and 3×3 for energies, which are extrapolated from a Gaussian smearing of 0.2 eV. Each energy had a search for lower electronic states. rev-vdW-DF2's also tested for a magnet, and the other methods have spin only where it found one. In a bond or a structure the slab's atoms are marked (s) and the layer's (l), and z is from the slab's highest atom under the layer alone. Atoms count as bonded within 1.22 times the sum of their covalent radii plus 0.1 Å, and hollows of different stacking aren't told apart. Wavenumbers are with the slab held still, so by the reduced mass the stretch of a bond to one of its atoms is too low, by up to about half where that atom is much the lighter. The layer is held still too, so the stretch of a heavy atom's bond to one of its light atoms can be several times too low. The layer's copies are spectators, and whatever the equation names is added to them. Every structure has that same count, which stay whole on the slab but are arranged anew, and its energy is taken against the layer alone, as its own search arranged it, which needn't be the lowest way. What is added can squeeze the spectators into the rest of a small cell, which can cost more than on a wide face at this coverage. Only a metal atom that is added, bare or in a complex, may bond to spectators, and not if one of its ligands is their like. Any other bond to one counts as another species, and so as another step. Whether such a layer would form, or last at a process's temperature, isn't tested here.", "the_layer_alone_in_rev-vdW-DF2": {"copies_by_their_bonds": {"I to 2 Al": 5}}, "known_errors": ["Against 9 binding energies of H, O and small molecules on Ru, Rh and Ir, derived from measurements, the mean absolute error was 0.33 eV (29% of the mean size) in rev-vdW-DF2, 0.49 (43%) in r²SCAN+rVV10, 0.33 (29%) in optB88-vdW and 0.29 (25%) in RPBE. In rev-vdW-DF2, all of them were too strong. RPBE's error is mostly that of NH₃ and two alkanes, which it binds too weakly or not at all. In rev-vdW-DF2, 7 differences between them of over 0.2 eV (0.61 on average) were 25% off, and 100% had the right sign. So rev-vdW-DF2 missed our pass mark (0.2 eV and 25%, with differences under 50% off and 85% right in sign). Trends between faces are barely tested. No measured case had a halogen, a precursor or a large ligand, or was on Mo or a compound.", "In all 26 whole reactions that were checked against tabulated enthalpies (of metal halides, carbonyls and RuO₄), all four methods put the way from the gaseous precursor to the film too far uphill, by a mean 1.6 to 1.9 eV a molecule (47% to 57% of the mean size). Their spread doesn't show this error, and how it's shared among the steps is unknown.", "That check is of clean faces. Among spectators only two values were checked, water's binding among O on Ru and CO's barrier to burning among O on Rh (with 0.44 of a layer, against the measured 0.5), and the mean absolute error was 0.18 eV (20% of the mean size) in rev-vdW-DF2, 0.33 (37%) in r²SCAN+rVV10, 0.18 (21%) in optB88-vdW and 0.27 (30%) in RPBE. These are too few for a pass.", "A lower arrangement may exist. A fragment that is no step's reactant has seldom had such a start.", "Of 161 random states and tops on covered faces, a search twice as long from another seed found one lower by over 0.1 eV for 29 (18%), by 1.12 eV at most, and only a higher one for 25. It found one for 1 of the 2 that had none.", "In 14 random cases with no spin in the narrower cells, VASP's r²SCAN+rVV10 gave the saddles' heights over their two ends within 0.008 eV of this program's on average (1.0% of their mean size), and 0.04 eV at worst."], "search": "The learned potential PET-MAD relaxed 68 starts, and then 32 changes to the lowest. Some were set aside, as it broke up (3 starts). Another learned potential relaxed the lowest again. DFT relaxed 4 of the proposed structures.", "reaction": "RuF3(g) → RuF3*", "its_energy_eV": {"covered": {"rev-vdW-DF2": -6.56, "r²SCAN+rVV10": -6.69, "optB88-vdW": -6.69, "RPBE": -4.96, "range": "1.73 eV, 28% of their mean size (0.13 eV without RPBE)", "signs": "agree"}, "clean": {"rev-vdW-DF2": -6.58, "r²SCAN+rVV10": -6.31, "optB88-vdW": -6.68, "RPBE": -5.61}}, "rise_from_the_clean_face_eV": {"rev-vdW-DF2": 0.02, "r²SCAN+rVV10": -0.39, "optB88-vdW": -0.01, "RPBE": 0.65, "range": "1.04 eV, 389% of their mean size (0.41 eV without RPBE)", "signs": "differ, but only by RPBE's"}, "in_rev-vdW-DF2": {"bonded": "Ru to 4 Al and 1 Ru; F to 1 Al (×3); Ru to a spectator's I", "bonded_on_the_clean_face": "Ru to 4 Al and 1 Ru; F to 1 Al (×2)", "bonds_to_the_slab_Å": {"Ru1–Al(s)": [2.5, 2.69, 2.81, 3.0], "Ru1–Ru(s)": [3.09], "F2–Al(s)": [1.78], "F3–Al(s)": [1.76], "F4–Al(s)": [1.78]}, "own_bonds_Å": {"Ru1–F2": 2.09, "Ru1–F3": 2.13, "Ru1–F4": 2.11}, "bader_charge_e": -2.32, "bader_charges_e": {"Ru1": 0.15, "F2": -0.82, "F3": -0.83, "F4": -0.82}, "work_function_eV": {"the_layer_alone": 4.91, "with_it": 5.08}, "to_the_nearest_spectators_Å": ["Ru1–I(l) 2.62", "F2–I(l) 3.26", "F3–I(l) 3.32"], "structure_Å": "Ru1 0.00 0.00 1.70; F2 -0.55 2.02 1.74; F3 -2.08 -0.42 1.66; F4 0.25 -2.10 1.80; Ru(s) -0.28 0.01 -1.38; Al(s) -0.68 2.11 -0.03; Al(s) 1.80 0.43 0.03; Al(s) -2.39 -0.41 -0.07; Al(s) 0.15 -2.10 0.02; I(l) 2.32 0.52 2.81; I(l) -0.68 5.22 2.34; I(l) -5.07 -1.71 2.31"}, "doubts": ["Some of these results are doubtful; see the notes after them."], "notes_on_the_results": {"doubts": ["In rev-vdW-DF2 1 of 2 starts of RuF3* on the clean face didn't stay as they were. The lowest of those became RuF2* + F*, 0.60 eV below the given state, which may be short-lived."]}, "run_times": ["a search for a fragment's layers with the learned potential PET-MAD (96 atoms): 1,724 s on 16 vCPUs (AMD EPYC).", "anneals by molecular dynamics, and relaxations with a learned potential, and not DFT (89 atoms): 68 s on one shared H100.", "relaxations with a learned potential, and not DFT, 2 runs (89 to 93 atoms): 1 s each on one shared H100.", "rev-vdW-DF2 relaxation of a slab in our DFT code, 9 runs (89 to 93 atoms): 51 to 225 s each on 16 vCPUs (AMD EPYC, Intel Xeon).", "rev-vdW-DF2 single point on a slab in our DFT code, with a search for lower electronic states, 3 runs (89 to 93 atoms): 23 to 626 s each on 16 vCPUs (AMD EPYC, Intel Xeon).", "a search for a fragment's poses with the learned potential PET-MAD (88 atoms): 507 s on 16 vCPUs (Intel Xeon).", "a search for a fragment's poses among spectators with the learned potential PET-MAD (93 atoms): 283 s on 16 vCPUs (AMD EPYC).", "r²SCAN+rVV10 single point on a slab in our DFT code, with a search for lower electronic states, 2 runs (89 to 93 atoms): 169 to 321 s each on 16 vCPUs (AMD EPYC, Intel Xeon).", "optB88-vdW single point on a slab in our DFT code, with a search for lower electronic states, 2 runs (89 to 93 atoms): 52 to 64 s each on 16 vCPUs (AMD EPYC).", "RPBE single point on a slab in our DFT code, with a search for lower electronic states, 2 runs (89 to 93 atoms): 49 to 52 s each on 16 vCPUs (AMD EPYC, Intel Xeon).", "rev-vdW-DF2 force constants of an adsorbate by finite differences in our DFT code (93 atoms): 363 s on 16 vCPUs (AMD EPYC)."]}